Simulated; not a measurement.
{"step": "AlCl3* → AlCl2* + Cl*", "face": "Ir(111)", "about": "Part of a network of reactions for the thermal atomic layer deposition of Ir on itself. The slab was cut from the crystal at rev-vdW-DF2's lattice (a = 3.859 Å), and is 11.1 Å thick, with its lowest 67% of atoms held. In rev-vdW-DF2's tests of this slab with Cl, CO and an adatom, a finer k-mesh than the energies' moved an energy of adsorption by up to 0.02 eV (1.0%), a wider cell (where the site was the same) by 0.05 eV (2.3%), and more held layers by 0.06 eV (2.9%), where the percentages are of those energies' mean size.", "method": "Plane-wave PAW DFT in our DFT code. rev-vdW-DF2 made the structures and vibrations, from starts that learned potentials proposed, and r²SCAN+rVV10, optB88-vdW and RPBE are single points on those structures. optB88-vdW is close kin to rev-vdW-DF2, so their agreement shows little, and RPBE has no dispersion, so it binds large fragments too weakly. A star marks what is adsorbed. Each fragment is alone in its cell on a clean face, where a film that grows is crowded and rough. Energies are electronic, with no zero-point energy unless they say so. The slab is Ir96, with its lowest 64 atoms held, in a cell of 1.03 nm² by 27.5 Å, with a dipole correction. Its k-mesh is 2×2 shifted for structures and 3×3 shifted for energies, which are extrapolated from a Gaussian smearing of 0.2 eV. Each energy had a search for lower electronic states. rev-vdW-DF2's also tested for a magnet, and the other methods have spin only where it found one. Wavenumbers are with the slab held still, so by the reduced mass the stretch of a bond to one of its atoms is too low, by up to about half where that atom is much the lighter. Reactants and products are each at their lowest found, and apart, from runs that aren't among those timed here. For a metal complex that any cycle doses, a whole silane, H2, O2, O3 and N2O, that is only among the forms in which it lands from the gas. Free molecules and solids were relaxed in rev-vdW-DF2 too, in cells and meshes of their own, and each method has one cutoff for them and the slab. Atoms count as bonded within 1.22 times the sum of their covalent radii plus 0.1 Å, and hollows of different stacking aren't told apart.", "search": "The learned potential PET-MAD began 18 scans and 40 guesses with the bonds half made, and refined the lowest, which it also tried at 24 other places. Another learned potential climbed from 32 copies of the lowest tops. DFT tried 3 of the lowest paths, and a lower one may exist. Moves between sites and conformers are taken to be faster than the step. One calculator jumped between all these structures, which is the likely cause of any warning on its trajectory's energy.", "known_errors": ["Against 15 barriers of small molecules on Ru, Rh, Ir and NiAl, derived from measurements (three are those of functionals that match molecular beams, one of them RPBE), the mean absolute error was 0.41 eV (46% of the mean size) in rev-vdW-DF2, 0.50 (55%) in r²SCAN+rVV10, 0.35 (39%) in optB88-vdW and 0.16 (18%) in RPBE. On average rev-vdW-DF2 put the 7 from the gas 0.56 eV (77%) too low, the 5 splittings on the surface 0.29 eV (31%) too low and the 3 recombinations 0.28 eV (22%) too high. In rev-vdW-DF2, 29 differences between them of over 0.2 eV (0.87 on average) were 58% off, and 86% had the right sign. So rev-vdW-DF2 missed our pass mark (0.2 eV and 25%, with differences under 50% off and 85% right in sign). RPBE met it. Trends between faces are barely tested. No measured case had a halogen, a precursor or a large ligand, or was on Mo or a silicide.", "In all 26 whole reactions that were checked against tabulated enthalpies (of metal halides, carbonyls and RuO₄), all four methods put the way from the gaseous precursor to the film too far uphill, by a mean 1.6 to 1.9 eV a molecule (47% to 57% of the mean size). Their spread doesn't show this error, and how it's shared among the steps is unknown.", "A random 162 steps were searched again on PET-MAD alone, about three times as hard and from another seed. In rev-vdW-DF2 its top was over 0.1 eV lower (about 14% of a typical barrier) in 24, and that much higher in 11. Only 10 of the lower ones were converged saddles that lead to the products, and those were at most 0.5 eV lower.", "As a test of the program alone, VASP made r²SCAN+rVV10 single points on the same structures for 1099 steps of smaller fragments without spin. Its barriers differed from our DFT code's by a mean 0.004 eV (0.6% of their mean size), and by at most 0.03."], "outcome": "The top is a saddle that was converged on DFT's forces, with a negative curvature along its mode. DFT relaxations from its two sides gave the structures before and after it. Those could stop at 0.05 eV/Å, so either may be a shelf and no true minimum.", "top_above_the_reactants_eV": {"rev-vdW-DF2": 0.31, "r²SCAN+rVV10": 0.32, "optB88-vdW": 0.35, "RPBE": 0.38, "range": "0.07 eV, 21% of their mean size (0.04 eV without RPBE)"}, "top_above_the_free_molecule_eV": {"rev-vdW-DF2": -1.75, "r²SCAN+rVV10": -2.15, "optB88-vdW": -1.69, "RPBE": -0.46, "range": "1.69 eV, 112% of their mean size (0.46 eV without RPBE)", "signs": "agree"}, "reaction_energy_eV": {"rev-vdW-DF2": -0.05, "r²SCAN+rVV10": -0.09, "optB88-vdW": 0.04, "RPBE": 0.05, "range": "0.14 eV, of values near zero (0.13 eV without RPBE)", "signs": "differ"}, "rates": {"about": "By transition-state theory, at kT/h over the highest in free energy of the top and the two sides, with no tunnelling, diffusion or count of equivalent paths. Where two fragments meet, a constant is per site, and is to be multiplied by both coverages. The adsorbate's atoms vibrate harmonically on a rigid slab, with imaginary modes and those under 50 cm⁻¹ raised to that, which understates the entropy of what is loosely bound.", "°C": [200, 300, 400], "forward": {"rev-vdW-DF2_zero_point_change_to_the_top_eV": -0.02, "rev-vdW-DF2_prefactor_over_the_top_at_300_°C_per_s": "4.9e+12", "log10_rate_constant_per_s": {"rev-vdW-DF2": [9.5, 10.1, 10.5], "r²SCAN+rVV10": [9.5, 10.1, 10.5], "optB88-vdW": [9.1, 9.8, 10.2], "RPBE": [8.8, 9.5, 10.0], "range": [0.7, 0.6, 0.5], "range_without_RPBE": [0.4, 0.3, 0.3]}}, "backward": {"rev-vdW-DF2_zero_point_change_to_the_top_eV": -0.01, "rev-vdW-DF2_prefactor_over_the_top_at_300_°C_per_s": "3.5e+12", "log10_rate_constant_per_s": {"rev-vdW-DF2": [8.8, 9.5, 9.9], "r²SCAN+rVV10": [8.3, 9.1, 9.6], "optB88-vdW": [9.4, 9.9, 10.3], "RPBE": [9.2, 9.8, 10.2], "range": [1.1, 0.8, 0.7], "range_without_RPBE": [1.1, 0.8, 0.7]}}, "from_the_gas": {"about": "Of an ideal gas that is trapped at every collision, and then either leaves or takes this step, on 15 sites a nm².", "collisions_per_site_and_s_at_10_Pa": [7000.0, 6400.0, 5900.0], "log10_chance_per_collision": {"rev-vdW-DF2": [0.0, 0.0, 0.0], "r²SCAN+rVV10": [0.0, 0.0, 0.0], "optB88-vdW": [0.0, 0.0, 0.0], "RPBE": [-0.2, -0.6, -0.9], "range": [0.2, 0.6, 0.9], "range_without_RPBE": [0.0, 0.0, 0.0]}}}, "in_rev-vdW-DF2": {"apart": {"AlCl3*": "Al to 3 Ir; Cl to 1 Ir (×2)", "AlCl2*": "Al to 3 Ir; Cl to 1 Ir", "Cl*": "Cl to 3 Ir"}, "along_the_path": {"before": {"eV_against_the_top_on_the_structures_mesh": -0.31, "parting_Al1–Cl4_Å": 2.27, "bonded": "Al to 2 Ir; Cl to 1 Ir (×2)"}, "top": {"eV_against_the_top_on_the_structures_mesh": 0.0, "parting_Al1–Cl4_Å": 2.67, "bonded": "Al to 3 Ir; Cl to 1 Ir (×2)"}, "after": {"eV_against_the_top_on_the_structures_mesh": -0.16, "parting_Al1–Cl4_Å": 3.31, "bonded": "Al to 3 Ir; Cl to 1 Ir; Cl to 3 Ir"}}, "at_the_top": {"bonds_to_the_slab_Å": {"Al1–Ir(s)": [2.46, 2.61, 3.03], "Cl3–Ir(s)": [2.5], "Cl4–Ir(s)": [2.43]}, "own_bonds_Å": {"Al1–Cl2": 2.1, "Al1–Cl3": 2.25, "Al1–Cl4": 2.67}, "bader_charge_e": 0.39, "bader_charges_e": {"Al1": 2.23, "Cl2": -0.78, "Cl3": -0.61, "Cl4": -0.44}, "work_function_eV": {"clean": 5.75, "with_it": 5.93}, "d_band_centre_of_the_bonded_atoms_when_clean_eV": -2.13, "largest_move_of_a_slab_atom_Å": 0.1, "wavenumbers_cm-1": "106i 45 54 78 93 103 144 184 220 250 365 536", "structure_Å": "Al1 0.00 0.00 2.15; Cl2 -1.17 0.22 3.89; Cl3 1.98 -0.98 2.57; Cl4 1.10 2.43 2.27; Ir(s) 0.59 1.48 0.09; Ir(s) 2.00 -0.95 0.08; Ir(s) -0.82 -0.95 0.04"}}, "run_times": ["a search for a fragment's poses with the learned potential PET-MAD (100 atoms): 926 s on 16 vCPUs (Intel Xeon).", "a search for a step's saddles with the learned potential PET-MAD (100 atoms): 1,512 s on 16 vCPUs (Intel Xeon).", "rev-vdW-DF2 search for a saddle and its ends in our DFT code, with the learned potential PET-MAD choosing the steps (100 atoms): 2,264 s on 16 vCPUs (Intel Xeon).", "rev-vdW-DF2 relaxation of a slab in our DFT code (96 atoms): 58 s on 16 vCPUs (AMD EPYC).", "rev-vdW-DF2 single point on a slab in our DFT code, with a search for lower electronic states, 3 runs (96 to 100 atoms): 30 to 660 s each on 16 vCPUs (AMD EPYC, Intel Xeon).", "r²SCAN+rVV10 single point on a slab in our DFT code, with a search for lower electronic states, 2 runs (96 to 100 atoms): 206 to 275 s each on 16 vCPUs (AMD EPYC).", "optB88-vdW single point on a slab in our DFT code, with a search for lower electronic states, 2 runs (96 to 100 atoms): 52 to 241 s each on 16 vCPUs (AMD EPYC, Intel Xeon).", "RPBE single point on a slab in our DFT code, with a search for lower electronic states, 2 runs (96 to 100 atoms): 39 to 67 s each on 16 vCPUs (AMD EPYC, Intel Xeon).", "searches for saddles and their ends with a learned potential, and not DFT (100 atoms): 10 s on one shared H100.", "rev-vdW-DF2 force constants of an adsorbate by finite differences in our DFT code (100 atoms): 852 s on 16 vCPUs (Intel Xeon)."]}